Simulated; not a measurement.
{"material": "amorphous Hf oxynitride with 31% N", "nominal_atomic_percent": {"Hf": 36.61, "N": 19.65, "O": 43.74}, "how_its_cells_were_made": "The learned potential PET-MAD-S 1.6 cooled 6 melts of about 102 atoms (starting temperature 4300 to 4500 K) at 95 to 300 K/ps, with its pressure corrected to DFT's, to 45% of their starting temperature, and then to 300 K in a few ps. VASP, in r²SCAN+rVV10 without spin, then relaxed each glass's atoms and volume at 0 K. Springs kept the hot anions from pairing. So fast a quench leaves more disorder than a real glass has, and the composition may really crystallise or unmix.", "cells": 6, "density": {"method": "The volume that VASP's r²SCAN+rVV10 gave after the learned potential's quench.", "known_error": "It was 4% from the measured density (root mean square) in 45 oxide glasses and dense films.", "g_per_cm3": 9.88}, "thermal_conductivity": {"method": "Calculated by the harmonic theory of Allen and Feldman, in r²SCAN+rVV10 without spin, by our plane-wave PAW DFT code. That relaxed each cell's atoms again at its volume, to 0.003 eV/Å, and found its force constants by perturbation theory, at 500 eV and Γ. They were interpolated to 4×4×4 wavevectors, with the long-ranged forces of the Born charges. A mode's diffusivity sums its couplings to the others by the heat flux, and we gave that sum's delta function a Gaussian's standard deviation of 1.1 to 1.2 meV, which is four spacings of the lower half of the modes. The modes have Bose–Einstein statistics, and the structure is frozen at every temperature. Anharmonicity, the long free paths of sound waves, any electrons' heat and a film's interfaces are left out.", "known_error": "It usually reads low, and it failed its check on films. For about 55 bulk oxide glasses at room temperature, it gave a median 0.8 of the measured value, and 0.65 to 1.1 for eight in ten. About a quarter of those were measured as diffusivities, which we multiplied by our own heat capacities. For 19 oxide and nitride films the median was 0.8 too, but that range was 0.5 to 1.6, and it predicted the changes between one laboratory's films no better than assuming none. In–Zn and In–Ga–Zn oxides read 0.45 to 0.75, and no oxide of Hf or Zr could be checked. Other temperatures are nearly unchecked, and the cold values can be much lower still, as Si₃N₄'s was at 100 K.", "numerical_tests": "In tests on three to fourteen oxide cells each, other k-points, a higher cutoff or HSE06 moved the value at 300 K by under 2%. Twice the atoms moved Al₂O₃'s by 2%, and SiO₂'s by −1 ± 8%. VASP's force constants, with our own sum, agreed within 3% in two cells.", "cautions": ["Some of these results are doubtful; see the notes after them."], "at_300_k_w_per_m_k": 0.83, "its_standard_error_over_the_cells": 0.02, "by_cell_at_300_k_w_per_m_k": {"1": 0.826, "2": 0.816, "3": 0.837, "4": 0.887, "5": 0.758, "6": 0.853}, "thermal_diffusivity_at_300_k_mm2_per_s": 0.334, "by_temperature_w_per_m_k": {"100 K": 0.416, "150 K": 0.564, "200 K": 0.68, "250 K": 0.767, "300 K": 0.83, "400 K": 0.909, "500 K": 0.954, "600 K": 0.981}, "notes_on_the_results": {"cautions": ["In cell 4, some interpolated modes away from Γ are imaginary, and are left out."]}}, "minimum_thermal_conductivity": {"method": "Cahill and Pohl's formula, for comparison, with the speeds of sound from Voigt's averages of VASP's r²SCAN+rVV10 elastic constants. For those a learned potential proposed how the ions follow a strain.", "known_error": "For about 75 oxides and nitrides, the value at 300 K was a median 1.0 times the measured one, and 0.7 to 1.6 for eight in ten. Such cells' Young's moduli average about a fifth under the measured ones, so the speeds are probably a tenth low.", "longitudinal_and_transverse_speeds_km_per_s": [4.78, 2.5], "at_300_k_w_per_m_k": 0.91, "at_high_temperature_w_per_m_k": 1.0}, "thermodynamics": {"method": "Our harmonic sums over the same r²SCAN+rVV10 modes of our DFT code, at constant volume.", "known_error": "They weren't checked against measurements. They leave out anharmonicity, expansion, the glass transition and the configurational entropy.", "heat_capacity_j_per_g_k": {"100 K": 0.11, "150 K": 0.16, "200 K": 0.199, "250 K": 0.229, "300 K": 0.251, "400 K": 0.28, "500 K": 0.296, "600 K": 0.306}, "vibrational_entropy_at_300_k_j_per_k_and_mole_of_atoms": 20.8, "zero_point_energy_mev_per_atom": 67.4}, "vibrations": {"method": "Our sums over the same harmonic r²SCAN+rVV10 modes and Allen–Feldman diffusivities of our DFT code, with the cells pooled. A participation ratio is 1 where all atoms share a mode's energy equally.", "known_error": "They weren't checked against measurements. In four cells of various glasses, VASP's wavenumbers agreed within about 5 cm⁻¹ (root mean square). So small a cell describes the lowest band poorly, and overstates a localised mode's participation ratio.", "columns": ["per cent of the modes", "their mean diffusivity in mm²/s", "per cent of the conductivity at 300 K", "their mean participation ratio at Γ", "per cent of the infrared intensity at Γ, by the Born charges of every cell"], "by_wavenumber_per_cm": {"0 to 50": [1.9, 0.807, 6.2, 0.18, 0.2], "50 to 100": [9.0, 0.445, 15.7, 0.25, 0.8], "100 to 150": [11.6, 0.374, 16.6, 0.27, 1.4], "150 to 200": [9.4, 0.348, 12.2, 0.3, 2.3], "200 to 250": [8.0, 0.228, 6.6, 0.31, 4.8], "250 to 300": [5.3, 0.206, 3.7, 0.26, 9.8], "300 to 350": [5.6, 0.277, 5.0, 0.27, 15.5], "350 to 400": [6.2, 0.325, 6.1, 0.29, 16.2], "400 to 450": [6.7, 0.332, 6.3, 0.3, 12.8], "450 to 500": [6.7, 0.326, 5.7, 0.3, 10.3], "500 to 550": [6.7, 0.306, 4.9, 0.29, 9.3], "550 to 600": [6.1, 0.287, 3.8, 0.28, 6.0], "600 to 650": [4.2, 0.301, 2.5, 0.26, 3.7], "650 to 700": [3.5, 0.31, 1.9, 0.27, 2.0], "700 to 750": [3.8, 0.262, 1.6, 0.22, 1.7], "750 to 800": [3.0, 0.185, 0.8, 0.16, 1.8], "800 to 850": [1.9, 0.092, 0.2, 0.07, 1.1], "850 to 900": [0.4, 0.045, 0.0, 0.03, 0.3], "900 to 950": [0.1, 0.024, 0.0, 0.02, 0.1]}}, "dielectric_response": {"method": "Perturbation theory in r²SCAN+rVV10 by our DFT code, on a shifted 2×2×2 mesh, with the ions' part from the harmonic modes at Γ. One soft mode can dominate that part in a cell, so these are medians over every cell.", "known_error": "These weren't themselves checked against measurements. In 356 oxide cells both constants were a median 2% above those of a method in VASP, whose static constant erred by about 25% against measured oxides. That one was 1.6 to 1.8 times too high for five of nine films with much La or Zr, and only 0.4 to 0.6 of the four highest measured constants, those of Nb₂O₅, SrTa₂O₆, LaLuO₃ and a bismuth borate.", "electronic_dielectric_constant": 5.39, "static_dielectric_constant": 23.3, "mean_born_charges_e": {"Hf": 4.93, "N": -3.25, "O": -2.67}}, "notes_on_the_results": {"remarks": ["1 of the 6 melts showed Bragg peaks at first, and ended amorphous only when cooled again, faster."]}, "run_times": ["r²SCAN+rVV10 relaxation, perturbation theory with a field and Allen–Feldman sums in our DFT code, 6 runs (101 to 104 atoms): 908 to 1,171 s each on 16 vCPUs (AMD EPYC)."]}